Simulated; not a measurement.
{"formula": "Y2Ga", "space_group": "I4/mcm", "property": "Bader charges", "method": {"name": "r²SCAN, with Bader's analysis of the density", "program": "our DFT code", "known_error": "In our tests on over 100 crystals, our DFT code's and VASP's mean charges of an element differed by 0.01 e in the median, and by about 0.3 e at most, in perchlorates, where our DFT code's match a calculation with all the electrons."}, "notes": ["A Bader charge is not an oxidation state: in a salt it's usually smaller, and in an alloy it also counts how the atoms share the space.", "Our own script averages the atoms' charges, and gives any maximum of the density on a bond between two like atoms of a non-metal or metalloid to those atoms.", "The remaining notes are on the crystal's structure and ground state.", "r²SCAN can give a metal moments that are too large, or that the real one lacks, and can choose the wrong order."], "caution": "Some of these results are doubtful; see the notes after them.", "structure": {"cell": {"a": 7.147, "c": 6.435}, "sites": [["Y", "8h", 0.1765, 0.6765, 0], ["Ga", "4a", 0, 0, 0.25]], "relaxed_in": "r²SCAN", "starting_structure": "a calculated one from the Alexandria database"}, "values": {"mean_charges_e": null}, "ground_state": {"method": "r²SCAN", "program": "our DFT code", "energy_above_hull_meV_per_atom": 60, "magnetic_order": "antiferromagnetic"}, "notes_on_the_results": {"notes": ["A run for this analysis departs from the ground state's: the energy differs by over 25 meV per atom. So one of the two isn't converged, or they are in different states. For that reason its figures, which follow, don't count as the crystal's values.", "Bader charges, in e, as each element's mean: Y +1.11 and Ga −2.23.", "The atoms' regions have mean volumes, in Å³, of: Y 23.1 and Ga 36.0.", "The remaining notes are on the crystal's structure and ground state.", "Another structure of this formula, one built by analogy with a form of Y₂Al, in space group Pnma, lies 23 meV per atom below the crystal."]}, "run_times": {"this_property": ["Our DFT code, r²SCAN single point with Bader charges, 2 runs (6 atoms, 500 k-points, spin-polarised): 2.8 to 3.2 min each on 4 vCPUs (Intel Xeon)."]}}